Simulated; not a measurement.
{"formula": "Gd5Ge3C", "space_group": "P6_3/mcm", "property": "electric field gradients and quadrupole couplings", "method": {"name": "r²SCAN", "program": "dft", "known_error": "In our tests on 74 crystals, none a known magnet or with a U, 83 quadrupole couplings lay typically 10% from the measured ones, but small ones can be far off, and in four salts with nearly degenerate d orbitals Fe's Mössbauer splittings were mostly 1.6 to 3 times too large."}, "notes": ["The gradients are for atoms at rest. Vzz is the tensor's principal value of largest size. A coupling is the size of eQVzz/h, for the isotope's tabulated quadrupole moment Q (Stone, IAEA, INDC(NDS)-0833, 2021). A site's number counts its element's sites in the structure's order.", "Spin–orbit coupling is left out, which can move the gradients at and beside Gd. In our tests it moved some heavy elements' by next to nothing, and Bi's in Bi₂Se₃ by over half.", "The gradient at Gd1 and Gd2 is less sure than the known error says: in our tests on three metals, Gd's was 0.4 to 1.6 times the measured one.", "The remaining notes are on the crystal's structure and ground state.", "r²SCAN can choose the wrong magnetic order in a metal."], "caution": "Some of these results are doubtful; see the notes after them.", "values": {"sites": {"Gd1": {"Vzz_1e21_V_per_m2": 1.09, "asymmetry": 0.57, "Vzz_axis": "at 39° to its shortest bond (to Ge)", "isotope": "155Gd", "quadrupole_coupling_size_MHz": 33.5, "highest_NQR_line_MHz": 17.6}, "Gd2": {"Vzz_1e21_V_per_m2": -14.9, "asymmetry": 0.12, "Vzz_axis": "at right angles to c", "isotope": "155Gd", "quadrupole_coupling_size_MHz": 456, "highest_NQR_line_MHz": 229}, "Ge": {"Vzz_1e21_V_per_m2": 14.6, "asymmetry": 0.19, "isotope": "73Ge", "quadrupole_coupling_size_MHz": 69.4, "highest_NQR_line_MHz": 11.5}, "C": {"Vzz_1e21_V_per_m2": -0.94, "asymmetry": 0.04}}}, "structure": {"cell": {"a": 8.622, "c": 6.506}, "sites": [["Gd", "4d", "1/3", "2/3", 0], ["Gd", "6g", 0.2209, 0, 0.25], ["Ge", "6g", 0.5892, 0, 0.25], ["C", "2b", 0, 0, 0]], "relaxed_in": "r²SCAN", "starting_structure": "a calculated one from the Open Quantum Materials Database"}, "ground_state": {"method": "r²SCAN", "program": "dft", "energy_above_hull_meV_per_atom": 39, "magnetic_order": "antiferromagnetic"}, "notes_on_the_results": {"notes": ["At Ge and C, a coarser mesh of k-points may change the gradient by up to a quarter, or by 0.04 × 10²¹ V/m² where it is small.", "The gradients are those of the magnetic state, whose order, uneven filling of the orbitals or slight distortion can give a site a gradient or an asymmetry that the structure's symmetry forbids. Where it makes a site's atoms differ, the largest is given. Vzz runs from −14.9 to −12.9 at Gd2 and from +9.9 to +14.6 at Ge. An NQR line leaves out the hyperfine field of that order, which would split it.", "The remaining notes are on the crystal's structure and ground state.", "In its magnetic order, a distortion strains the crystal by up to 0.3% and shifts atoms by up to 0.04 Å, which is averaged out in the structure that is given."]}, "run_times": {"this_property": ["r²SCAN single point with electric field gradients, 2 runs (36 atoms, spin-polarised): 1.9 min (105 k-points) and 2.4 min (120 k-points) on 16 vCPUs."]}}